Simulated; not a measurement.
{"formula": "LaRu2Ga2C", "space_group": "P4/mmm", "property": "electric field gradients and quadrupole couplings", "method": {"name": "r²SCAN", "program": "dft", "known_error": "In our tests on 74 crystals, 83 quadrupole couplings of various elements lay typically 10% from the measured ones, and within 25% four times in five, though small ones can be far off."}, "notes": ["The gradients are for atoms at rest. Vzz is the tensor's principal value of largest size. A coupling is the size of eQVzz/h, for the isotope's tabulated quadrupole moment Q (Stone, IAEA, INDC(NDS)-0833, 2021)."], "caution": "Some of these results are doubtful; see the notes after them.", "values": {"sites": {"La": {"Vzz_1e21_V_per_m2": -8.48, "asymmetry": 0.0, "isotope": "139La", "quadrupole_coupling_size_MHz": 42.3, "highest_NQR_line_MHz": 9.05}, "Ru": {"Vzz_1e21_V_per_m2": 4.16, "asymmetry": 0.04, "isotope": "101Ru", "quadrupole_coupling_size_MHz": 46.3, "highest_NQR_line_MHz": 13.9}, "Ga": {"Vzz_1e21_V_per_m2": -0.7, "asymmetry": 0.0, "Vzz_axis": "along c (towards a neighbouring Ga)", "isotope": "69Ga", "quadrupole_coupling_size_MHz": 2.88, "highest_NQR_line_MHz": 1.44}, "C": {"Vzz_1e21_V_per_m2": 2.56, "asymmetry": 0.0}}}, "structure": {"cell": {"a": 4.117, "c": 5.69}, "sites": [["La", "1a", 0, 0, 0], ["Ru", "2e", 0, 0.5, 0.5], ["Ga", "2h", 0.5, 0.5, 0.2267], ["C", "1b", 0, 0, 0.5]], "relaxed_in": "r²SCAN", "starting_structure": "a calculated one, made by putting other elements into a structure from the Materials Project or the Crystallography Open Database and relaxing it with the learned potential PET-OMat"}, "ground_state": {"method": "r²SCAN", "program": "dft", "energy_above_hull_meV_per_atom": 0, "magnetic_order": "none"}, "notes_on_the_results": {"notes": ["By Löwdin's projections, Ga's p orbital along the axis of Vzz holds 0.73 electrons, and the two across it 0.73 each on average. These counts move charge from anions to cations, so they compare only between sites with like neighbours, and to about 0.03 electron. In our tests an imbalance of under 0.2 electron followed the gradient poorly.", "At La, Ru and C, a coarser mesh of k-points may change the gradient by up to a quarter, or by 0.04 × 10²¹ V/m² where it is small."]}, "run_times": {"this_property": ["r²SCAN single point with electric field gradients (6 atoms, 3,920 k-points): 12 s on 16 vCPUs (AMD EPYC).", "r²SCAN single point with electric field gradients (6 atoms, 1,936 k-points): 22 s on 4 vCPUs (AMD EPYC).", "r²SCAN single point (6 atoms, 864 k-points): 16 s on 4 vCPUs (AMD EPYC).", "Together these used 5.7 vCPU-minutes."]}}